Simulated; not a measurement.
{"formula": "KBi2CuS4", "space_group": "Cmc2_1", "property": "self-trapping of a carrier as a small polaron", "of": {"carrier": "electron"}, "method": {"name": "r²SCAN supercell at one k-point, searched from several distortions in PBEsol, with the carrier's self-interaction avoided by taking its energy from an orbital of the distorted, neutral cell and its forces from a run with a twentieth of it, and corrected for the cell's size", "program": "VASP 6.6.1, with our DFT code for the permittivities, and pydefect 0.10.1 for the correction", "known_error": "In 34 cases in oxides and halides, of which only three were free holes, it agreed with measurement on whether a carrier traps itself."}, "notes": ["A starting distortion around a single atom was calculated for Bi, and for no other element.", "Only a few of the crystal's bonds and sites were distorted, so a trap elsewhere isn't ruled out.", "The values leave out spin–orbit coupling.", "The remaining notes are on the crystal's structure and ground state.", "The ground state's two gaps alone don't show whether spin–orbit coupling has inverted the bands.", "r²SCAN puts Cu's and Ag's filled d levels too high, so such a compound's gap is typically 0.6 to 1.1 eV too narrow, and can close.", "With spin–orbit coupling a gap in r²SCAN is usually too narrow, unless the bands are inverted, so it needn't be nearer the real one than the gap without."], "structure": {"cell": {"a": 4.022, "b": 13.821, "c": 14.33}, "sites": [["K", "4a", 0, 0.1112, 0], ["Bi", "4a", 0, 0.3493, 0.2098], ["Bi", "4a", 0, 0.3817, 0.827], ["Cu", "4a", 0, 0.1486, 0.5262], ["S", "4a", 0, 0.0158, 0.78], ["S", "4a", 0, 0.2546, 0.373], ["S", "4a", 0, 0.2671, 0.6431], ["S", "4a", 0, 0.4289, 0.0065]], "relaxed_in": "r²SCAN", "starting_structure": "a measured one from the Crystallography Open Database"}, "values": {"trapping_energy_eV": 0.0}, "ground_state": {"method": "r²SCAN", "program": "our DFT code", "energy_above_hull_meV_per_atom": 1, "magnetic_order": "none"}, "notes_on_the_results": {"notes": ["The supercell has 80 atoms, and its images lie 12.2 Å apart. In that cell, at one mean-value k-point, away from Γ, VASP relaxed four starting distortions with PBEsol, and then with r²SCAN the two lowest that stayed localised and the likeliest that didn't. In r²SCAN, at that k-point, the undistorted cell's lowest empty orbital is 66% on Bi and 30% on S, counting only what lies within spheres about the atoms, which would miss much of it if it is s-like.", "No self-trapped electron was found. Held on and around one Bi (one with 6 S neighbours), it costs 0.45 eV more than a free electron at the conduction-band bottom, and is on the verge of spreading out. So the trapping energy is given as 0. A large polaron, wider than the cell, isn't ruled out."]}, "run_times": {"this_property": ["Our DFT code, r²SCAN single point (16 atoms, 24 k-points): 19 s on 4 vCPUs (AMD EPYC).", "Our DFT code, r²SCAN DFPT Γ-point phonons, permittivity and Born charges with their ground state (16 atoms, 80 k-points, 363-point k-mesh for the density and further k-points of its own for the field's response): 12 s on one H100 GPU.", "Our DFT code, r²SCAN DFPT Γ-point phonons with their ground state (16 atoms, 240 k-points): 2.5 min on 16 vCPUs (AMD EPYC).", "pydefect, finite-size charge corrections, 5 runs: 4 to 10 s each on 4 vCPUs (Intel Xeon), summing to 32 s."]}}